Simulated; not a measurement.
{"material": "amorphous Ta₅₂Ti₂₁Ge₂₀Nb₇ oxide", "nominal_atomic_percent": {"Ge": 6.07, "Nb": 2.12, "O": 69.65, "Ta": 15.78, "Ti": 6.37}, "how_its_cells_were_made": "The learned potential PET-MAD-S 1.6 cooled 6 melts of about 100 atoms (starting temperature 3800 to 4400 K) at 85 to 96 K/ps, with its pressure corrected to DFT's, to 45% of their starting temperature, and then to 300 K in a few ps. VASP, in r²SCAN+rVV10 without spin, then relaxed each glass's atoms and volume at 0 K. Springs kept the hot anions from pairing. So fast a quench leaves more disorder than a real glass has, and the composition may really crystallise or unmix.", "cell": "Number 6 of 6. One cell's values scatter about the glass's.", "atoms_in_the_cell": {"Ge": 6, "Nb": 2, "O": 69, "Ta": 16, "Ti": 6}, "structure": {"method": "A learned potential's quench, last relaxed in r²SCAN+rVV10 by our DFT code.", "cubic_cell_side_angstrom": 10.967, "positions_angstrom": {"Ge": [[4.89, 3.28, 0.88], [7.34, 7.21, 0.19], [7.59, 5.85, 8.19], [1.27, 10.78, 2.69], [3.74, 9.1, 2.35], [9.91, 4.47, 4.44]], "Nb": [[9.96, 9.5, 4.61], [4.44, 1.18, 3.61]], "O": [[3.06, 7.12, 6.08], [2.14, 0.79, 10.04], [7.27, 10.77, 6.97], [4.72, 10.36, 3.06], [6.12, 1.73, 3.12], [7.48, 2.26, 9.93], [1.36, 6.87, 4.01], [4.36, 3.61, 6.48], [9.18, 6.16, 8.93], [1.69, 4.99, 6.68], [9.44, 2.86, 5.09], [4.99, 0.73, 5.36], [9.76, 4.66, 2.68], [7.63, 6.16, 1.53], [10.18, 1.78, 10.16], [5.35, 3.82, 9.22], [2.92, 5.22, 8.9], [2.1, 4.68, 1.84], [6.07, 8.37, 0.13], [4.01, 2.9, 2.38], [0.23, 8.56, 5.53], [9.56, 10.69, 6.07], [0.12, 10.74, 8.24], [8.64, 2.37, 1.94], [8.83, 10.46, 1.54], [0.49, 10.84, 1.08], [2.93, 2.18, 4.61], [4.16, 7.48, 2.86], [5.79, 6.82, 5.04], [10.54, 5.76, 5.5], [0.73, 5.97, 10.06], [3.29, 0.11, 7.3], [5.69, 5.53, 7.52], [4.82, 7.49, 8.53], [0.64, 2.52, 1.76], [8.94, 7.94, 0.02], [3.67, 9.5, 0.67], [7.98, 10.74, 9.55], [3.74, 6.93, 10.6], [6.5, 3.75, 1.3], [1.96, 2.65, 7.44], [0.25, 8.74, 10.47], [2.17, 9.35, 3.07], [9.05, 4.19, 10.76], [8.19, 5.2, 4.64], [1.55, 3.37, 10.28], [8.15, 0.42, 4.13], [4.15, 4.75, 0.25], [6.76, 6.14, 9.82], [5.12, 9.07, 6.51], [9.03, 1.65, 7.69], [6.55, 0.31, 0.89], [5.62, 1.54, 8.15], [3.07, 4.71, 4.16], [0.73, 3.65, 4.27], [1.95, 6.98, 1.36], [7.73, 7.01, 6.9], [9.41, 8.72, 8.3], [0.69, 7.32, 7.77], [2.51, 1.05, 2.56], [5.27, 10.26, 9.15], [6.89, 2.5, 6.06], [2.69, 9.11, 9.14], [7.75, 4.09, 8.0], [10.49, 8.64, 2.66], [10.48, 3.89, 8.34], [4.8, 1.86, 10.85], [8.48, 8.36, 4.47], [0.03, 0.05, 3.85]], "Ta": [[9.04, 10.52, 8.05], [2.7, 6.23, 3.02], [7.7, 0.87, 2.31], [1.33, 4.07, 8.43], [1.11, 6.79, 5.98], [4.69, 5.59, 9.35], [0.78, 1.77, 0.05], [1.97, 10.69, 8.54], [8.4, 1.52, 5.79], [4.4, 8.7, 10.06], [10.11, 9.24, 1.01], [1.99, 3.11, 3.0], [5.29, 10.86, 7.02], [10.52, 7.4, 9.27], [6.27, 0.85, 10.06], [8.33, 4.32, 1.45]], "Ti": [[5.89, 3.34, 7.51], [2.24, 5.72, 0.13], [8.98, 3.02, 9.14], [4.83, 7.25, 6.53], [7.61, 6.81, 5.1], [2.75, 3.57, 5.86]]}}, "density": {"method": "The volume that VASP's r²SCAN+rVV10 gave after the learned potential's quench.", "known_error": "It was 4% from the measured density (root mean square) in 45 oxide glasses and dense films.", "g_per_cm3": 6.18}, "thermal_conductivity": {"method": "Calculated by the harmonic theory of Allen and Feldman, in r²SCAN+rVV10 without spin, by our plane-wave PAW DFT code. That relaxed the cell's atoms again at its volume, to 0.003 eV/Å, and found its force constants by perturbation theory, at 500 eV and Γ. They were interpolated to 4×4×4 wavevectors, with the long-ranged forces of the Born charges. A mode's diffusivity sums its couplings to the others by the heat flux, and we gave that sum's delta function a Gaussian's standard deviation of 1.1 meV, which is four spacings of the lower half of the modes. The modes have Bose–Einstein statistics, and the structure is frozen at every temperature. Anharmonicity, the long free paths of sound waves, any electrons' heat and a film's interfaces are left out.", "known_error": "It usually reads low, and it failed its check on films. For about 55 bulk oxide glasses at room temperature, it gave a median 0.8 of the measured value, and 0.65 to 1.1 for eight in ten. About a quarter of those were measured as diffusivities, which we multiplied by our own heat capacities. For 19 oxide and nitride films the median was 0.8 too, but that range was 0.5 to 1.6, and it predicted the changes between one laboratory's films no better than assuming none. In–Zn and In–Ga–Zn oxides read 0.45 to 0.75, and no oxide of Hf or Zr could be checked. Other temperatures are nearly unchecked, and the cold values can be much lower still, as Si₃N₄'s was at 100 K.", "at_300_k_w_per_m_k": 0.751, "along_x_y_and_z_at_300_k_w_per_m_k": [0.783, 0.755, 0.715], "by_temperature_w_per_m_k": {"100 K": 0.383, "150 K": 0.524, "200 K": 0.623, "250 K": 0.696, "300 K": 0.751, "400 K": 0.823, "500 K": 0.865, "600 K": 0.892}}, "dielectric_response": {"method": "Perturbation theory in r²SCAN+rVV10 by our DFT code, on a shifted 2×2×2 mesh, with the ions' part from the harmonic modes at Γ. One soft mode can dominate that part in a cell.", "known_error": "These weren't themselves checked against measurements. In 356 oxide cells both constants were a median 2% above those of a method in VASP, whose static constant erred by about 25% against measured oxides. That one was 1.6 to 1.8 times too high for five of nine films with much La or Zr, and only 0.4 to 0.6 of the four highest measured constants, those of Nb₂O₅, SrTa₂O₆, LaLuO₃ and a bismuth borate.", "electronic_dielectric_constant": 4.35, "static_dielectric_constant": 20.1, "mean_born_charges_e": {"Ge": 4.07, "Nb": 6.2, "O": -2.44, "Ta": 6.24, "Ti": 5.32}}, "run_times": ["r²SCAN+rVV10 relaxation, perturbation theory with a field and Allen–Feldman sums in our DFT code (99 atoms): 537 s on 16 vCPUs (AMD EPYC)."]}